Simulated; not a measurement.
{"formula": "CsVHP3O10", "space_group": "C2/c", "property": "electric field gradients and quadrupole couplings", "method": {"name": "r²SCAN+U (U = 1 eV on V)", "program": "dft", "known_error": "In our tests on 74 crystals, none a known magnet or with a U, 83 quadrupole couplings lay typically 10% from the measured ones, but small ones can be far off, and in four salts with nearly degenerate d orbitals Fe's Mössbauer splittings were mostly 1.6 to 3 times too large."}, "notes": ["The gradients are for atoms at rest. Vzz is the tensor's principal value of largest size. A coupling is the size of eQVzz/h, for the isotope's tabulated quadrupole moment Q (Stone, IAEA, INDC(NDS)-0833, 2021). A site's number counts its element's sites in the structure's order.", "The gradients are those of the magnetic state, whose order, uneven filling of the orbitals or slight distortion can give a site a gradient or an asymmetry that the structure's symmetry forbids. Where it makes a site's atoms differ, the largest is given. An NQR line leaves out the hyperfine field of that order, which would split it.", "Our tests had no ²H. Where water or a CH₃, NH₃ or NH₄ group turns, a measured coupling is an average, and can be far smaller.", "The remaining notes are on the crystal's structure and ground state.", "In our tests on oxides, the gap in r²SCAN with a U missed measured ones by 0.5 eV on average, and was about as often too wide as too narrow.", "r²SCAN+U can choose the wrong magnetic order, or give one to a crystal that really has none."], "caution": "The crystal's structure or ground state is in some doubt; see the notes after the results.", "values": {"sites": {"Cs": {"Vzz_1e21_V_per_m2": 9.84, "asymmetry": 0.18, "isotope": "133Cs", "quadrupole_coupling_size_MHz": 0.816, "highest_NQR_line_MHz": 0.174}, "V": {"Vzz_1e21_V_per_m2": -8.6, "asymmetry": 0.05, "Vzz_axis": "towards a neighbouring O", "isotope": "51V", "quadrupole_coupling_size_MHz": 10.8, "highest_NQR_line_MHz": 2.32}, "H": {"Vzz_1e21_V_per_m2": 0.57, "asymmetry": 0.49, "isotope": "2H", "quadrupole_coupling_size_MHz": 0.039, "highest_NQR_line_MHz": 0.034}, "P1": {"Vzz_1e21_V_per_m2": -6.34, "asymmetry": 0.63}, "P2": {"Vzz_1e21_V_per_m2": 5.63, "asymmetry": 0.07}, "O1": {"Vzz_1e21_V_per_m2": 9.04, "asymmetry": 0.28, "isotope": "17O", "quadrupole_coupling_size_MHz": 5.6, "highest_NQR_line_MHz": 1.65}, "O2": {"Vzz_1e21_V_per_m2": 13.1, "asymmetry": 0.42, "isotope": "17O", "quadrupole_coupling_size_MHz": 8.14, "highest_NQR_line_MHz": 2.36}, "O3": {"Vzz_1e21_V_per_m2": 9.54, "asymmetry": 0.55, "isotope": "17O", "quadrupole_coupling_size_MHz": 5.9, "highest_NQR_line_MHz": 1.68}, "O4": {"Vzz_1e21_V_per_m2": 8.82, "asymmetry": 0.28, "isotope": "17O", "quadrupole_coupling_size_MHz": 5.46, "highest_NQR_line_MHz": 1.61}, "O5": {"Vzz_1e21_V_per_m2": 9.63, "asymmetry": 0.05, "isotope": "17O", "quadrupole_coupling_size_MHz": 5.96, "highest_NQR_line_MHz": 1.79}}}, "structure": {"cell": {"a": 12.144, "b": 8.787, "c": 9.018, "beta": 110.63}, "sites": [["Cs", "4e", 0, 0.0599, 0.25], ["V", "4c", 0.25, 0.25, 0], ["H", "4d", 0.25, 0.25, 0.5], ["P", "4e", 0, 0.6247, 0.25], ["P", "8f", 0.2068, 0.4395, 0.301], ["O", "8f", 0.0718, 0.287, 0.8933], ["O", "8f", 0.0827, 0.4854, 0.6955], ["O", "8f", 0.1753, 0.3197, 0.401], ["O", "8f", 0.2138, 0.065, 0.1013], ["O", "8f", 0.2407, 0.125, 0.8139]], "relaxed_in": "r²SCAN+U (U = 1 eV on V)", "starting_structure": "a calculated one from the Materials Project"}, "ground_state": {"method": "r²SCAN+U", "program": "dft", "energy_above_hull_meV_per_atom": 0, "magnetic_order": "antiferromagnetic"}, "notes_on_the_results": {"notes": ["Among the atoms of V, Vzz lies along 2 different directions.", "By Löwdin's projections, V's d orbitals hold 3.15 electrons, and dxy + dx²−y² − (dxz + dyz)/2 − dz² is −0.73, with z along the axis of Vzz. These counts move charge from anions to cations, so they compare only between sites with like neighbours, and to about 0.03 electron. A positive imbalance makes Vzz more positive, but uneven p orbitals, which aren't counted, often outweigh it.", "The remaining notes are on the crystal's structure and ground state.", "The electrons with a U may settle in several states, and this is the lowest that a search found in this cell."]}, "run_times": {"this_property": ["r²SCAN+U single point with electric field gradients (32 atoms, 84 k-points, spin-polarised): 78 s on 16 vCPUs (AMD EPYC).", "r²SCAN+U single point (32 atoms, 84 k-points, spin-polarised): 88 s on 16 vCPUs (AMD EPYC).", "Together these used 44 vCPU-minutes."]}}